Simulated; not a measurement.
{"formula": "ZnIn2TeS3", "space_group": "P2/m", "property": "band gap under pressure", "method": {"name": "r²SCAN+rVV10, from cells of slightly less and more volume with the shape and atoms relaxed, at 0 K", "program": "dft", "known_error": "In our tests of r²SCAN on nine mostly stiff crystals without moments, the gap's dE/d ln V was on average 1.0 eV from the measured one and its dE/dP 7 meV per GPa, though a soft crystal's error per GPa can be many times that."}, "notes": ["Its molecules, chains or layers are only weakly bound to one another, so the modulus, and any slope per GPa, is rough.", "The slopes leave out spin–orbit coupling, which can change them.", "The remaining notes are on the crystal's structure and ground state.", "The gap in r²SCAN+rVV10 is typically 20 to 30% too narrow, by our tests.", "With spin–orbit coupling a gap in r²SCAN+rVV10 is usually too narrow, so it needn't be nearer the real one than the gap without."], "caution": "Some of these results are doubtful; see the notes after them.", "structure": {"cell": {"a": 6.845, "b": 4.012, "c": 13.492, "beta": 106.49}, "sites": [["Zn", "2m", 0.1824, 0, 0.7156], ["In", "1a", 0, 0, 0], ["In", "1e", 0.5, 0.5, 0], ["In", "2n", 0.3492, 0.5, 0.3003], ["Te", "2m", 0.2031, 0, 0.3965], ["S", "2m", 0.2736, 0, 0.898], ["S", "2n", 0.2227, 0.5, 0.1046], ["S", "2n", 0.2825, 0.5, 0.6571]], "relaxed_in": "r²SCAN+rVV10", "starting_structure": "a calculated one, made by putting other elements into a structure from the Materials Project or the Crystallography Open Database and relaxing it with the learned potential PET-OMat"}, "values": {"gap_slope_with_pressure_meV_per_GPa": 25.4, "gap_slope_with_log_volume_eV": -0.85, "least_direct_gap_slope_with_log_volume_eV": -0.84, "hydrostatic_bulk_modulus_GPa": 33.7}, "ground_state": {"method": "r²SCAN+rVV10", "program": "dft", "energy_above_hull_meV_per_atom": 44, "band_gap_eV": 1.27, "band_gap_with_spin_orbit_eV": 1.17, "magnetic_order": "none"}, "notes_on_the_results": {"notes": ["With 2% less and more volume (steps of 0.02 in ln V), and the shape and atoms relaxed, the pressure changes by +0.76 and −0.58 GPa, which is a bulk modulus of 33.7 GPa. Each 1% of volume changes a by 0.21%, b by 0.16% and c by 0.56%, and the angles too.", "The r²SCAN+rVV10 gap changes by +21 meV when squeezed and by −14 meV when stretched, so dE/d ln V is −0.85 eV and dE/dP is 25.4 meV per GPa.", "The gap stays direct, so the least direct gap has nearly the same slope.", "A slope of under 1 eV in the volume is within the method's error, so even its sign is unsure.", "The remaining notes are on the crystal's structure and ground state.", "The crystal's relaxation moved far from the starting structure."]}, "run_times": {"this_property": ["r²SCAN+rVV10 relaxation in a fixed cell, 9 runs (14 atoms, 120 k-points): from 12 s (3 steps) to 33 s (5 steps) on 16 vCPUs (AMD EPYC), summing to 3.6 min.", "r²SCAN+rVV10 single point with band energies, 3 runs (14 atoms, 36 k-points, bands at 45 k-points): 6 to 10 s each on 16 vCPUs (AMD EPYC), summing to 25 s.", "Together these used 64 vCPU-minutes."]}}